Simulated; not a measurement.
{"formula": "CaLaFe2Ge4", "space_group": "P1", "property": "electric field gradients and quadrupole couplings", "method": {"name": "r²SCAN", "program": "dft", "known_error": "In our tests on 74 crystals, none a known magnet or with a U, 83 quadrupole couplings lay typically 10% from the measured ones, but small ones can be far off, and in four salts with nearly degenerate d orbitals Fe's Mössbauer splittings were mostly 1.6 to 3 times too large."}, "notes": ["The gradients are for atoms at rest. Vzz is the tensor's principal value of largest size. A coupling is the size of eQVzz/h, for the isotope's tabulated quadrupole moment Q (Stone, IAEA, INDC(NDS)-0833, 2021). A site's number counts its element's sites in the structure's order.", "The gradients are those of the magnetic state, whose order, uneven filling of the orbitals or slight distortion can give a site a gradient or an asymmetry that the structure's symmetry forbids. Where it makes a site's atoms differ, the largest is given. An NQR line leaves out the hyperfine field of that order, which would split it.", "The remaining notes are on the crystal's structure and ground state.", "r²SCAN puts the magnetic metals Cr, Fe and Co too low in energy beside many of their compounds, so one that has been made can seem unstable, most of all where that element is among its competing phases.", "r²SCAN can give a metal moments that are too large, or that the real one lacks, and can choose the wrong order."], "caution": "Some of these results are doubtful; see the notes after them.", "values": {"sites": {"Ca": {"Vzz_1e21_V_per_m2": 0.37, "asymmetry": 0.64, "isotope": "43Ca", "quadrupole_coupling_size_MHz": 0.364, "highest_NQR_line_MHz": 0.075}, "La": {"Vzz_1e21_V_per_m2": -2.38, "asymmetry": 0.42, "Vzz_axis": "at 70° to its shortest bond (to Fe)", "isotope": "139La", "quadrupole_coupling_size_MHz": 11.9, "highest_NQR_line_MHz": 2.5}, "Fe1": {"Vzz_1e21_V_per_m2": 3.09, "asymmetry": 0.19}, "Fe2": {"Vzz_1e21_V_per_m2": 3.83, "asymmetry": 0.26}, "Ge1": {"Vzz_1e21_V_per_m2": 8.85, "asymmetry": 0.6, "isotope": "73Ge", "quadrupole_coupling_size_MHz": 41.9, "highest_NQR_line_MHz": 6.78}, "Ge2": {"Vzz_1e21_V_per_m2": 11.6, "asymmetry": 0.33, "isotope": "73Ge", "quadrupole_coupling_size_MHz": 55.2, "highest_NQR_line_MHz": 9.11}, "Ge3": {"Vzz_1e21_V_per_m2": -3.43, "asymmetry": 0.62, "isotope": "73Ge", "quadrupole_coupling_size_MHz": 16.3, "highest_NQR_line_MHz": 2.63}, "Ge4": {"Vzz_1e21_V_per_m2": -3.97, "asymmetry": 0.9, "isotope": "73Ge", "quadrupole_coupling_size_MHz": 18.8, "highest_NQR_line_MHz": 2.92}}}, "structure": {"cell": {"a": 4.284, "b": 4.479, "c": 8.519, "alpha": 75.9, "beta": 89.76, "gamma": 89.16}, "sites": [["Ca", "1a", 0, 0, 0], ["La", "1a", 0.4983, 0.7873, 0.4117], ["Fe", "1a", 0.0309, 0.2671, 0.5864], ["Fe", "1a", 0.4735, 0.5371, 0.8281], ["Ge", "1a", 0.0061, 0.3508, 0.2974], ["Ge", "1a", 0.4927, 0.4349, 0.1153], ["Ge", "1a", 0.5245, 0.1064, 0.7074], ["Ge", "1a", 0.9779, 0.693, 0.7079]], "relaxed_in": "r²SCAN", "starting_structure": "a calculated one from the Open Quantum Materials Database"}, "ground_state": {"method": "r²SCAN", "program": "dft", "energy_above_hull_meV_per_atom": 84, "magnetic_order": "antiferromagnetic"}, "notes_on_the_results": {"notes": ["At Ca, Fe1, Fe2, Ge1, Ge2, Ge3 and Ge4, a coarser mesh of k-points may change the gradient by up to a quarter, or by 0.04 × 10²¹ V/m² where it is small.", "Where the asymmetry is near 1, Vzz's sign and axis say little.", "The remaining notes are on the crystal's structure and ground state.", "The crystal's relaxation began in space group Amm2 with 8 atoms in the primitive cell, and didn't keep that symmetry.", "Against the structure on which the magnetic orders were first compared, the lowest one's relaxation strains the crystal by up to 2.5% and shifts atoms by up to 0.30 Å."]}, "run_times": {"this_property": ["r²SCAN single point with electric field gradients, 2 runs (16 atoms, spin-polarised): 2.7 min (320 k-points) and 7.2 min (630 k-points) on 16 vCPUs (AMD EPYC)."]}}